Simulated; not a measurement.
{"formula": "Y3Pd4As4", "space_group": "Immm", "property": "relaxed structure and formation energy", "method": {"name": "r²SCAN", "program": "dft", "known_error": "On compounds other than oxides and halides in our tests, it missed measured formation enthalpies by 0.06 eV per atom and volumes by 1.6% on average. Its competing phases and elements may have used any of our builds. Put on one zero, their energies agreed within 0.13 meV per atom in nine of ten, but about one magnetic run in fifty ended in another state."}, "notes": ["A learned potential took the relaxation's first steps, and DFT finished it. No distortion of lower symmetry was looked for, except any that an order of spins or orbitals brings, so the crystal may be unstable against one.", "The hull is built from a list of measured and predicted phases of these elements, in the same method. Most of those were relaxed by a learned potential and then loosely by DFT, which in a few left the potential's cell as it was.", "In our tests the cohesive energies of 22 transition metals missed by 0.4 eV per atom on average, and a compound carries its elements' errors in proportion.", "The states at the Fermi level are averaged over about 0.1 eV.", "A label such as Y1 counts that element's sites, in the structure's order.", "The formation energy is relative to hcp Y (ferromagnetic in r²SCAN, unlike the real metal; the moments lower that metal by about 40 meV per Y atom), fcc Pd (ferromagnetic in r²SCAN, unlike the real metal; the moments lower that metal by about 10 meV per Pd atom) and black As (not its usual form).", "Our list of phases has no other structure of this formula, so none was compared."], "values": {"formation_energy_eV_per_atom": -1.124, "energy_above_hull_meV_per_atom": 34, "cohesive_energy_eV_per_atom": 4.78, "band_gap_eV": 0.0, "states_at_fermi_level_per_eV_per_atom": 0.28, "unenhanced_sommerfeld_coefficient_mJ_per_K2_per_mol_of_atoms": 0.66, "density_g_per_cm3": 7.97, "volume_Å3_per_atom": 18.8, "magnetic_order": "none", "dimensions_of_bonding": 3, "is_polar": false, "nearest_neighbours_Å": {"Pd–As": 2.51, "Y–As": 2.98}, "neighbours": {"Y1": "6 As (4 at 2.98 and 2 at 3.01 Å) [YAs₆ octahedron]", "Y2": "6 As (2 at 3.01 and 4 at 3.09 Å), 6 Pd (4 at 3.05 and 2 at 3.12 Å) and 1 Y at 3.58 Å [2 more As at 3.77 Å]", "Pd": "4 As (1 at 2.51, 2 at 2.59 and 1 at 2.65 Å), 3 Pd (1 at 2.86 and 2 at 3.08 Å) and 3 Y (2 at 3.05 and 1 at 3.12 Å) [PdAs₄ tetrahedron]", "As1": "2 Pd at 2.51 Å (147° apart), 1 As at 2.86 Å and 6 Y (2 at 2.98 and 4 at 3.09 Å)", "As2": "6 Pd (4 at 2.59 and 2 at 2.65 Å) and 3 Y at 3.01 Å"}, "lowest_mixture_of_other_formulas": [{"formula": "Y3Pd7As4", "space_group": "C2/m", "share_of_atoms": 0.424, "formation_energy_eV_per_atom": -0.984, "structure_is_from": "Alexandria"}, {"formula": "YAs", "space_group": "Fm-3m", "share_of_atoms": 0.364, "formation_energy_eV_per_atom": -1.816, "structure_is_from": "the Materials Project"}, {"formula": "Pd5As2", "space_group": "P6_3", "share_of_atoms": 0.212, "formation_energy_eV_per_atom": -0.376, "structure_is_by_analogy": true}], "energy_above_that_mixture_meV_per_atom": 34}, "structure": {"cell": {"a": 4.156, "b": 7.138, "c": 13.94}, "sites": [["Y", "2a", 0, 0, 0], ["Y", "4j", 0.5, 0, 0.3716], ["Pd", "8l", 0, 0.2999, 0.3272], ["As", "4h", 0, 0.2003, 0.5], ["As", "4i", 0, 0, 0.2157]], "relaxed_in": "r²SCAN", "before_relaxation": {"source": "a calculated one from the Alexandria database", "space_group": "Immm", "cell": {"a": 4.198, "b": 7.149, "c": 14.02}, "sites": [["Y", "2a", 0, 0, 0], ["Y", "4j", 0.5, 0, 0.3721], ["Pd", "8l", 0, 0.2998, 0.3277], ["As", "4h", 0, 0.1981, 0.5], ["As", "4i", 0, 0, 0.2158]]}}, "notes_on_the_results": {"notes": ["Through its 6 As, Y1 shares edges with 6 Y and 8 Pd, and corners with 12 Y (Y–As–Y 136 to 143°) and 4 Pd. Through its 6 As, Y2 shares faces with 3 Y, edges with 4 Y and 6 Pd, and corners with 6 Y (Y–As–Y 136 to 143°) and 8 Pd. Through its 4 As, Pd shares edges with 5 Y and 3 Pd, and corners with 5 Y and 10 Pd (Pd–As–Pd 107 to 153°).", "The relaxed crystal is itself among the listed phases, one from Alexandria.", "No lower state came from starting with parallel spins."]}, "run_times": {"relaxation_and_ground_state": ["The learned potential PET-MAD, first guess at the structure, which DFT may not use (11 atoms): 13 s on 4 vCPUs (AMD EPYC).", "r²SCAN single point, 5 runs (11 atoms): from 7 s (160 k-points, light settings) to 31 s (160 k-points, spin-polarised, light settings) on 4 vCPUs, summing to 91 s.", "r²SCAN relaxation (11 atoms, 192 k-points, 8 steps): 45 s on 4 vCPUs (Intel Xeon 6975P-C).", "r²SCAN single point with band energies (11 atoms, 240 k-points, bands at 171 k-points): 57 s on 4 vCPUs (Intel Xeon Platinum 8259CL).", "Together these used 14 vCPU-minutes."]}}